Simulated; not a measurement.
{"formula": "La2SeS", "space_group": "P4/mmm", "property": "plasma frequency and Fermi velocity", "method": {"name": "r²SCAN+rVV10", "program": "The DFT code and BoltzTraP2 26.3.1", "known_error": "In our tests on 28 metals, its plasma frequencies missed the measured ones by 13% in the median and were mostly too high, most of all in the magnets Fe and FeSn, at 1.7 and 2.6 times the measured."}, "notes": ["BoltzTraP2 interpolated the bands from 189 irreducible k-points. The sums over the Fermi surface are at 300 K, without spin–orbit coupling. The plasma frequency is Drude's, unscreened. All electrons are taken to have one mean free path λ, which isn't calculated. Correlations that make electrons heavier are left out."], "values": {"plasma_frequency_eV": 5.58, "rms_fermi_velocity_1e5_m_per_s": 7.13, "resistivity_times_mean_free_path_1e-16_ohm_m2": 12.1, "lowest_plasma_frequency_eV": 5.52, "highest_plasma_frequency_eV": 5.68, "resistivity_times_mean_free_path_along_best_axis_1e-16_ohm_m2": 11.9, "resistivity_times_mean_free_path_along_worst_axis_1e-16_ohm_m2": 12.2}, "structure": {"cell": {"a": 4.227, "c": 5.977}, "sites": [["La", "1a", 0, 0, 0], ["La", "1d", 0.5, 0.5, 0.5], ["Se", "1b", 0, 0, 0.5], ["S", "1c", 0.5, 0.5, 0]], "relaxed_in": "r²SCAN+rVV10", "starting_structure": "a calculated one from the Open Quantum Materials Database"}, "ground_state": {"method": "r²SCAN+rVV10", "program": "dft", "energy_above_hull_meV_per_atom": 22, "magnetic_order": "none"}, "notes_on_the_results": {"notes": ["The plasma frequency is 5.52 eV in the ab plane and 5.68 along c, with a root mean square of 5.58. On their own k-mesh, these sums have 0.62 states per eV and atom at the Fermi level.", "The resistivity times λ is 12.2 × 10⁻¹⁶ Ω m² in the ab plane and 11.9 along c, with a harmonic mean of 12.1.", "The remaining notes are on the crystal's structure and ground state.", "The crystal lies 22 meV per atom above another structure of this formula, one from Alexandria in space group R-3m."]}, "run_times": {"this_property": ["r²SCAN+rVV10 single point with band energies, 3 runs (4 atoms, 392 k-points): from 13 s (bands at 75 k-points) to 21 s (bands at 320 k-points) on 4 vCPUs (Intel Xeon), summing to 49 s.", "BoltzTraP2, band interpolation and Boltzmann transport, 2 runs (4 atoms, 4 bands): 12 s (75 irreducible k-points) and 12 s (189 irreducible k-points) on 4 vCPUs (AMD EPYC).", "Together these used 4.9 vCPU-minutes."]}}